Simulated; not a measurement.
{"formula": "La3Ni2O6", "space_group": "I4/mmm", "property": "vacancy", "of": {"defect": "Ni vacancy", "charge": 0}, "method": {"name": "r²SCAN+U (U = 2.4 eV on Ni) supercell, relaxed in a fixed cell", "program": "dft"}, "notes": ["The remaining notes are on the crystal's structure and ground state.", "r²SCAN+U can choose the wrong magnetic order, or give one to a crystal that really has none."], "caution": "The crystal's structure or ground state is in some doubt; see the notes after the results.", "values": {"formation_energy_with_its_atom_put_in_its_element_eV": null, "element_as": null, "change_of_net_moment_muB": null}, "structure": {"cell": {"a": 3.961, "c": 19.421}, "sites": [["La", "2a", 0, 0, 0], ["La", "4e", 0, 0, 0.1838], ["Ni", "4e", 0, 0, 0.4169], ["O", "4d", 0, 0.5, 0.25], ["O", "8g", 0, 0.5, 0.0833]], "relaxed_in": "r²SCAN+U (U = 2.4 eV on Ni)", "starting_structure": "a measured one from the Crystallography Open Database"}, "ground_state": {"method": "r²SCAN+U", "program": "dft", "energy_above_hull_meV_per_atom": 121, "magnetic_order": "ferromagnetic", "kind_of_order_is_decided_in_this_method": false}, "notes_on_the_results": {"notes": ["Its energy isn't settled. The crystal itself has a lower form, into which the defect lets it relax. With the atom put back, the supercell of 99 atoms relaxes to 10 meV per atom under the crystal, or 1.03 eV in all. There Ni has moved furthest, by 0.22 Å, and to within 0.1 Å the space group is I4/mmm. It changes the moments of atoms over 5.1 Å away by up to 0.8 μB, so the supercell has left the crystal's magnetic state. In a supercell of 99 atoms that repeats every 11.9 Å, the calculation gave −0.38 eV for the vacancy, against Ni's fitted energy. The vacancy is set against the supercell relaxed without it, which lies 1.03 eV under the undistorted crystal. The cell's net moment changed by +5.80 μB. A lone vacancy's energy in this crystal may be very different, so nothing here counts as a value. A learned potential (PET-OMat) finds the crystal itself ready to distort, as DFT does, so DFT started from the undistorted crystal. Other minima weren't looked for, and one may be lower.", "The remaining notes are on the crystal's structure and ground state.", "Started from a learned potential's guess instead, DFT relaxes the crystal into another form, with space group I4/mmm and 14.07 Å³ per atom, which is 30 meV per atom lower, and which the energy above the hull doesn't count.", "The lowest calculated mixture of competing phases rests on the fitted energy of Ni, with which that metal's compounds are usually off by 0.1 eV for each of its atoms, and seldom by over 0.3. Alloys and other metal-rich compounds of Ni are left out in r²SCAN+U, and one of them might lower the mixture.", "The magnetic order is undecided, since the lowest states are too close to rank with confidence.", "The Ni ions lie on a symmetry axis and, by a rough count from the net moment, may have their d level partly filled, and no run started from a Jahn–Teller distortion that alternates from ion to ion. So r²SCAN+U could have missed a gap that needs such a distortion, or an order of the orbitals or charges.", "The crystal comes out as a metal with its U, which suits insulators: a U favours moments, and an order of charges or orbitals that would open a gap can be missed."]}, "run_times": {"this_property": ["The learned potential PET-OMat, relaxations of a supercell with a vacancy (98 atoms, 1 defect position): 33 s on 16 vCPUs (Intel Xeon).", "r²SCAN+U relaxation in a fixed cell, 2 runs (16 k-points, spin-polarised): 4.0 min (99 atoms, 6 steps) and 14 min (98 atoms, 13 steps) on 16 vCPUs (AMD EPYC).", "r²SCAN+U single point (11 atoms, 1,125 k-points, spin-polarised): 17 s on 16 vCPUs (AMD EPYC).", "r²SCAN+U single point (11 atoms, 144 k-points, spin-polarised): 13 s on 4 vCPUs (AMD EPYC).", "r²SCAN+U single point, 2 runs (5×5×5 k-mesh, spin-polarised): 7.3 min (99 atoms) and 12 min (98 atoms) on 32 vCPUs (AMD EPYC).", "Together these used 16 vCPU-hours.", "Its runs, timed or not, include those on the perfect crystal, but not any shared ones behind its element's energy."]}}